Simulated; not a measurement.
{"formula": "AgTeSe2", "space_group": "P4/mmm", "property": "optical response and colour of a metal", "method": {"name": "r²SCAN+rVV10", "program": "dft", "known_error": "In our tests on 21 metals, its reflectance near 633 nm missed the measured one by 4 percentage points in the median, but by 19 to 28 in copper, TiN and AuAl₂, and in an earlier test by 38 in VN."}, "notes": ["The spectrum is that of independent particles, without local fields or spin–orbit coupling. The free electrons' damping isn't calculated, but taken as 0.1 eV. The transitions between bands are smeared by 0.1 eV, and their lifetimes, which would smooth peaks and dips, are left out.", "A reflectance is a flat surface's at normal incidence, and the colour is that of its mirror reflection in daylight. They and ε are means over polarisations. The film is free-standing and has that mean ε, and the sunlight is AM1.5G. The sphere is far smaller than the wavelength, and a value for a range is a mean over photon energy.", "r²SCAN+rVV10 puts the filled d bands of Ag too high, so any transitions from them begin too low, in a true metal by some tenths of an eV.", "The lowest plasmon is taken as the first energy at which ε₁ rises through zero with an ε₂ under 2, or under 5 if that zero is sharp. The strongest peak of energy loss can lie far higher. Over 8 eV ε₁ often grazes zero, so the plasmon can be many eV wide, and another zero could have counted. Its energy hasn't been tested against measurement."], "values": {"unscreened_plasma_energy_of_free_electrons_eV": 6.5, "least_unscreened_plasma_energy_over_polarisations_eV": 5.81, "polarisation_of_plasmon_and_onset": "across c", "lowest_plasmon_eV": 16.52, "interband_onset_eV": null, "reflectance_percent": {"450 nm": 82, "550 nm": 88, "633 nm": 88, "650 nm": 88}, "permittivity_at_633_nm": {"ε1": -22, "ε2": 7.4}, "interband_ε2": {"0.5 eV": 138, "0.75 eV": 81, "1 eV": 66, "1.25 eV": 29, "1.5 eV": 15, "2 eV": 6.4, "3 eV": 2.4, "5 eV": 4.7}, "plasmonic_quality_−ε1/ε2_at_633_nm": 3.0, "colour_CIELAB": {"L*": 95, "a*": -1, "b*": 4, "C*": 5}, "sunlight_absorbed_by_an_opaque_piece_percent": 15, "daylight_through_a_10_nm_film_percent": 38, "width_of_hyperbolic_range_eV": 0.0, "absorption_of_a_small_sphere_in_water_um2_per_um3": {"400 to 700 nm": 27, "700 to 1350 nm": 1.3}, "mean_interband_ε2_from_800_to_2500_nm": 62}, "structure": {"cell": {"a": 4.062, "c": 5.681}, "sites": [["Ag", "1a", 0, 0, 0], ["Te", "1d", 0.5, 0.5, 0.5], ["Se", "1b", 0, 0, 0.5], ["Se", "1c", 0.5, 0.5, 0]], "relaxed_in": "r²SCAN+rVV10", "starting_structure": "a calculated one from the Alexandria database"}, "ground_state": {"method": "r²SCAN+rVV10", "program": "dft", "energy_above_hull_meV_per_atom": 30, "magnetic_order": "none"}, "notes_on_the_results": {"notes": ["The free electrons' plasma energy is 6.50 eV (6.8 across c and 5.8 along c). The plasmon is given for light polarised across c, where the crystal conducts best. That polarisation's ε₁ first rises through zero at 3.78 eV, but with an ε₂ of 3.4 that is too damped to count as a plasmon. With such a loss a zero counts only if its width is under a fifth of its energy, and this one's width is 0.87 eV. The lowest zero that is sharp, or has little loss, is the plasmon at 16.52 eV.", "Up to 8 eV, the mean ε₂ of the transitions between bands has a local peak of 9.2 at 4.4 eV. For light polarised across c, the ε₂ of the transitions between bands is already over 1 at 0.3 eV, the lowest energy that is looked at, so no onset is given. A clear window, in which it stays under 1 just above the plasmon, is looked for only where the plasmon lies under 5 eV.", "At 633 nm, depending on the polarisation, it reflects 89% across c and 86% along c, a contrast of 3 points.", "Between 0.5 and 5 eV, a small sphere of it in water absorbs with its most prominent peak at 3.15 eV, where its cross-section for each volume is 129 μm² per μm³ and ε is −3.6 + 2.6i. The sphere's plasmon needs ε₁ near −3.5 and a small ε₂.", "From 7.20 eV to 8 eV, the highest that is looked at, ε₁ is negative for one polarisation and positive for another, and that is the widest of several such stretches. But to count as hyperbolic it has to be larger in size than ε₂ in both, and no such range is 0.05 eV wide. Within that stretch it comes nearest at 7.50 eV, where ε is 0.81 + 3.9i across c and −1.0 + 4.9i along c.", "The remaining notes are on the crystal's structure and ground state.", "The crystal's relaxation began in space group P4mm with 4 atoms in the primitive cell, and ended within 0.03 Å of the higher symmetry of space group P4/mmm."]}, "run_times": {"this_property": ["r²SCAN+rVV10 single point with independent-particle optics (4 atoms, 640 k-points, 320-point k-mesh for the optics, 62 bands, k·p interpolation between the k-points): 59 s on 4 vCPUs (AMD EPYC)."]}}